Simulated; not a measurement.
{"formula": "NaLaTeS", "space_group": "R-3m", "property": "Bader charges", "method": {"name": "r²SCAN+rVV10, with Bader's analysis of the density", "program": "our DFT code", "known_error": "In our tests on over 100 crystals, our DFT code's and VASP's mean charges of an element differed by 0.01 e in the median, and by about 0.3 e at most, in perchlorates, where our DFT code's match a calculation with all the electrons."}, "notes": ["A Bader charge is not an oxidation state: in a salt it's usually smaller, and in an alloy it also counts how the atoms share the space.", "Our own script averages the atoms' charges, and gives any maximum of the density on a bond between two like atoms of a non-metal or metalloid to those atoms.", "The values leave out spin–orbit coupling.", "The remaining notes are on the crystal's structure and ground state.", "The gap in r²SCAN+rVV10 is typically 20 to 30% too narrow, by our tests.", "With spin–orbit coupling a gap in r²SCAN+rVV10 is usually too narrow, so it needn't be nearer the real one than the gap without."], "structure": {"cell": {"a": 4.824, "c": 35.806}, "sites": [["Na", "6c", 0, 0, 0.1954], ["La", "6c", 0, 0, 0.383], ["Te", "6c", 0, 0, 0.1066], ["S", "6c", 0, 0, 0.3031]], "relaxed_in": "r²SCAN+rVV10", "starting_structure": "a calculated one from the Alexandria database"}, "values": {"mean_charges_e": {"Na": 0.82, "La": 1.89, "Te": -1.43, "S": -1.27}, "mean_basin_volumes_Å3": {"Na": 10.5, "La": 22.6, "Te": 55.8, "S": 31.2}}, "ground_state": {"method": "r²SCAN+rVV10", "program": "our DFT code", "energy_above_hull_meV_per_atom": 26, "magnetic_order": "none"}, "run_times": {"this_property": ["Our DFT code, r²SCAN+rVV10 single point with Bader charges (8 atoms, 200 k-points): 33 s on 4 vCPUs (Intel Xeon)."]}}